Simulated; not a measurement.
{"formula": "BiB3O6", "space_group": "C2", "property": "formation and cohesive energy", "units": {"formation energy": "eV per atom", "cohesive energy": "eV per atom"}, "notes": ["The measured volume is a single paper's, mostly at room temperature, and other papers' can differ from it by 1 or 2%.", "These energies are for 0 K, without zero-point motion, and without spin–orbit coupling unless their method names it.", "The starting structure is a measured one from the Crystallography Open Database, with 10 atoms in the primitive cell.", "A method without structure_from relaxed the crystal itself. Its time sums all of its runs on this crystal, with any search of magnetic orders. A method with structure_from starts from that ground state, whose runs its time leaves out, and so does one with relaxed_again_from, which then relaxes the crystal by its own method. Runs on elements and free atoms, which many crystals share, are mostly left out too. Machines differ, so like runs' times can differ severalfold. K-points are counted before symmetry."], "caution": "Some of these results are doubtful; see the notes after them.", "calculated": {"the local density approximation": [{"method": "LDA", "program": "our DFT code", "notes": ["Its PAW files were made for PBE, and in tests two programs' LDA formation energies typically differed by 0.01 eV per atom, and by 0.02 in oxides."], "values": {"formation energy": -2.437}, "volume_above_measured_percent": -5.6, "vCPU_hours": 0.098, "longest_run": "Our DFT code, LDA relaxation (10 atoms, 96 k-points, 15 steps): 47 s on 4 vCPUs (AMD EPYC)"}], "GGAs": [{"method": "BLYP", "program": "our DFT code", "caution": "Some of these results are doubtful; see the notes after them.", "values": {"formation energy": -2.237}, "volume_above_measured_percent": 16.6, "vCPU_hours": 0.12, "longest_run": "Our DFT code, BLYP relaxation (10 atoms, 96 k-points, 17 steps): 63 s on 4 vCPUs (AMD EPYC)"}, {"method": "PBE", "program": "our DFT code", "caution": "Some of these results are doubtful; see the notes after them.", "values": {"formation energy": -2.143}, "volume_above_measured_percent": 11.5, "vCPU_hours": 0.12, "longest_run": "Our DFT code, PBE relaxation (10 atoms, 96 k-points, 16 steps): 54 s on 4 vCPUs (AMD EPYC)"}, {"method": "PBEsol", "program": "our DFT code", "values": {"formation energy": -2.202}, "volume_above_measured_percent": 4.6, "vCPU_hours": 0.11, "longest_run": "Our DFT code, PBEsol relaxation (10 atoms, 96 k-points, 15 steps): 47 s on 4 vCPUs (AMD EPYC)"}, {"method": "revPBE", "program": "our DFT code", "caution": "Some of these results are doubtful; see the notes after them.", "values": {"formation energy": -2.024}, "volume_above_measured_percent": 17.0, "vCPU_hours": 0.12, "longest_run": "Our DFT code, revPBE relaxation (10 atoms, 96 k-points, 17 steps): 64 s on 4 vCPUs (AMD EPYC)"}, {"method": "RPBE", "program": "our DFT code", "caution": "Some of these results are doubtful; see the notes after them.", "values": {"formation energy": -2.02}, "volume_above_measured_percent": 18.1, "vCPU_hours": 0.13, "longest_run": "Our DFT code, RPBE relaxation (10 atoms, 96 k-points, 17 steps): 65 s on 4 vCPUs (AMD EPYC)"}], "GGAs with dispersion forces": [{"method": "BEEF-vdW", "program": "VASP 6.6.1", "values": {"formation energy": -2.138}, "volume_above_measured_percent": 10.7}, {"method": "optB86b-vdW", "program": "VASP 6.6.1", "values": {"formation energy": -2.255}, "volume_above_measured_percent": -0.1}, {"method": "optB88-vdW", "program": "VASP 6.6.1", "values": {"formation energy": -2.324}, "volume_above_measured_percent": 1.2}, {"method": "PBE+D3", "program": "our DFT code", "values": {"formation energy": -2.166}, "volume_above_measured_percent": 3.3, "vCPU_hours": 0.07, "longest_run": "Our DFT code, PBE+D3 relaxation (10 atoms, 96 k-points, 9 steps): 25 s on 4 vCPUs (AMD EPYC)"}, {"method": "rev-vdW-DF2", "program": "VASP 6.6.1", "values": {"formation energy": -2.251}, "volume_above_measured_percent": 1.3}, {"method": "revPBE+D3", "program": "our DFT code", "values": {"formation energy": -2.068}, "volume_above_measured_percent": 0.5, "vCPU_hours": 0.1, "longest_run": "Our DFT code, revPBE+D3 relaxation (10 atoms, 96 k-points, 13 steps): 44 s on 4 vCPUs (AMD EPYC)"}, {"method": "rVV10", "program": "VASP 6.6.1", "values": {"formation energy": -2.259}, "volume_above_measured_percent": 2.1}, {"method": "vdW-DF-cx", "program": "VASP 6.6.1", "values": {"formation energy": -2.204}, "volume_above_measured_percent": -1.2}, {"method": "vdW-DF2", "program": "VASP 6.6.1", "values": {"formation energy": -2.337}, "volume_above_measured_percent": 10.0}, {"method": "vdW-DF3-opt2", "program": "VASP 6.6.1", "values": {"formation energy": -2.28}, "volume_above_measured_percent": -0.4}], "meta-GGAs": [{"method": "LAK", "program": "VASP 6.6.1", "values": {"formation energy": -2.279}, "volume_above_measured_percent": 3.2}, {"method": "MS2", "program": "VASP 6.6.1", "values": {"formation energy": -2.168}, "volume_above_measured_percent": 3.2}, {"method": "revTPSS", "program": "VASP 6.6.1", "notes": ["In our tests this functional took one or more elements, which it isn't run on, to energies that seem too low by over 0.1 eV per atom. A compound could do the same."], "values": {"formation energy": -2.137}, "volume_above_measured_percent": 6.7}, {"method": "r²SCAN", "program": "our DFT code", "values": {"formation energy": -2.295, "cohesive energy": 6.09}, "volume_above_measured_percent": 2.1, "vCPU_hours": 0.12, "longest_run": "Our DFT code, r²SCAN relaxation (10 atoms, 96 k-points, 8 steps): 42 s on 4 vCPUs (AMD EPYC)"}, {"method": "r²SCAN", "program": "VASP 6.6.1", "values": {"formation energy": -2.288, "cohesive energy": 6.05}, "volume_above_measured_percent": 1.9}, {"method": "r²SCAN+D3", "program": "our DFT code", "values": {"formation energy": -2.313}, "volume_above_measured_percent": -1.4, "vCPU_hours": 0.14, "longest_run": "Our DFT code, r²SCAN+D3 relaxation (10 atoms, 96 k-points, 11 steps): 53 s on 4 vCPUs (AMD EPYC)"}, {"method": "r²SCAN+D4", "program": "our DFT code", "values": {"formation energy": -2.322}, "volume_above_measured_percent": -1.3, "vCPU_hours": 0.14, "longest_run": "Our DFT code, r²SCAN+D4 relaxation (10 atoms, 96 k-points, 12 steps): 56 s on 4 vCPUs (AMD EPYC)"}, {"method": "r²SCAN+rVV10", "program": "our DFT code", "values": {"formation energy": -2.333, "cohesive energy": 6.19}, "volume_above_measured_percent": -3.0, "vCPU_hours": 0.27, "longest_run": "Our DFT code, r²SCAN+rVV10 single point (10 atoms, 96 k-points, spin-polarised): 41 s on 4 vCPUs (Intel Xeon Platinum 8488C)"}, {"method": "SCAN", "program": "VASP 6.6.1", "values": {"formation energy": -2.271}, "volume_above_measured_percent": 0.2}, {"method": "r²SCAN+rVV10, corrected for spin–orbit coupling", "program": "our DFT code", "structure_from": "r²SCAN+rVV10", "spin_orbit_shift_from": {"formation energy": "r²SCAN+rVV10+SOC in our DFT code"}, "values": {"formation energy": -2.285}, "vCPU_hours": 0.3, "longest_run": "Our DFT code, r²SCAN+rVV10+SOC single point with band energies (10 atoms, 48 k-points, bands at 11 k-points): 61 s on 4 vCPUs (Intel Xeon Platinum 8259CL)"}, {"method": "r²SCAN, corrected for spin–orbit coupling", "program": "our DFT code", "structure_from": "r²SCAN", "spin_orbit_shift_from": {"formation energy": "r²SCAN+SOC in our DFT code"}, "values": {"formation energy": -2.246}, "vCPU_hours": 0.2, "longest_run": "Our DFT code, r²SCAN+SOC single point with band energies (10 atoms, 48 k-points, with a search for the band edges over many further k-points): 38 s on 16 vCPUs (AMD EPYC)"}], "hybrid functionals": [{"method": "B3LYP", "program": "our DFT code", "caution": "Some of these results are doubtful; see the notes after them.", "values": {"formation energy": -2.323}, "volume_above_measured_percent": 10.9, "vCPU_hours": 0.29, "longest_run": "Our DFT code, B3LYP single point with band energies (10 atoms, 48 k-points, bands at 3 k-points): 20 s on 16 vCPUs (AMD EPYC)"}, {"method": "HSE06", "program": "our DFT code", "values": {"formation energy": -2.21}, "volume_above_measured_percent": 6.3, "vCPU_hours": 0.99, "longest_run": "Our DFT code, HSE06 relaxation (10 atoms, 30 k-points, 10 steps): 2.1 min on 16 vCPUs (AMD EPYC)"}, {"method": "HSE06+D3", "program": "our DFT code", "values": {"formation energy": -2.226}, "volume_above_measured_percent": -1.1, "vCPU_hours": 0.81, "longest_run": "Our DFT code, HSE06+D3 relaxation (10 atoms, 30 k-points, 9 steps): 97 s on 16 vCPUs (AMD EPYC)"}, {"method": "HSEsol", "program": "our DFT code", "values": {"formation energy": -2.269}, "volume_above_measured_percent": 1.6, "vCPU_hours": 0.87, "longest_run": "Our DFT code, HSEsol relaxation (10 atoms, 30 k-points, 10 steps): 2.4 min on 16 vCPUs (AMD EPYC)"}, {"method": "PBE0", "program": "our DFT code", "values": {"formation energy": -2.213}, "volume_above_measured_percent": 6.2, "vCPU_hours": 0.24, "longest_run": "Our DFT code, PBE0 relaxation (10 atoms, 30 k-points, 8 steps): 21 s on 16 vCPUs (Intel Xeon)"}, {"method": "r²SCAN0", "program": "our DFT code", "values": {"formation energy": -2.318}, "volume_above_measured_percent": 0.5, "vCPU_hours": 0.23, "longest_run": "Our DFT code, r²SCAN0 relaxation (10 atoms, 30 k-points, 8 steps): 20 s on 16 vCPUs (AMD EPYC)"}, {"method": "r²SCANh", "program": "our DFT code", "values": {"formation energy": -2.305}, "volume_above_measured_percent": 1.6, "vCPU_hours": 0.23, "longest_run": "Our DFT code, r²SCANh relaxation (10 atoms, 30 k-points, 6 steps): 19 s on 16 vCPUs (Intel Xeon)"}, {"method": "HSE06, corrected for spin–orbit coupling", "program": "our DFT code", "structure_from": "HSE06", "spin_orbit_shift_from": {"formation energy": "r²SCAN+SOC in our DFT code"}, "values": {"formation energy": -2.161}, "vCPU_hours": 0.45, "longest_run": "Our DFT code, HSE06+SOC single point with band energies (10 atoms, 30 k-points, bands at 3 k-points): 53 s on 16 vCPUs (AMD EPYC)"}]}, "without_a_value": [{"methods": ["AM05 in VASP"], "why": "It ran, and gave no value of this that we count. Its report says: Elemental O couldn't be calculated in AM05, so there is no formation energy."}, {"methods": ["OFR2 in VASP"], "why": "Our set-up doesn't run it."}], "notes_on_the_results": {"notes_on_several_methods": [{"methods": ["BLYP", "PBE", "revPBE", "RPBE", "B3LYP"], "note": "Its relaxation moved far from the starting structure, so its bonding may differ from the real crystal's."}]}}